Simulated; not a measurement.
{"formula": "Sn2SiS4", "space_group": "P2_1/m", "property": "effective masses", "method": {"name": "r²SCAN+rVV10 without spin–orbit coupling or phonons, as the bare bands' conductivity masses, averaged over each edge's carriers at 300 K", "program": "The DFT code and BoltzTraP2 26.3.1", "known_error": "In our tests against HSE06 with spin–orbit coupling, r²SCAN's mean masses were 8% off for the electrons of 12 semiconductors and 13% off for the holes of nine, which were mostly too light."}, "notes": ["A carrier's mass is the harmonic mean over directions.", "The distance to the next band is the least at one k-point, among the states within 0.1 eV of the edge.", "Spin–orbit coupling on its heavy atoms can change the masses markedly.", "Coordinates of k are in the reciprocal axes of the conventional cell.", "The remaining notes are on the crystal's structure and ground state.", "The gap in r²SCAN+rVV10 is typically 20 to 30% too narrow, by our tests."], "values": {"electron_mass_mₑ": 0.43, "electron_masses_by_direction_mₑ": {"at 4° from [101]": 0.25, "along b": 0.37, "at 20° from [10−1]": 3.9}, "electron_density_of_states_mass_mₑ": 1.1, "effective_density_of_conduction_states_at_300_K_per_cm3": 2.9e+19, "conduction_bottom_at": "zone-boundary point k = (0.5, 0, −0.5)", "distance_to_the_next_conduction_band_eV": 0.58, "hole_mass_mₑ": 0.6, "hole_masses_by_direction_mₑ": {"at 15° from the normal to the ab plane": 0.46, "at 15° from a": 0.51, "along b": 1.1}, "hole_density_of_states_mass_mₑ": 0.94, "effective_density_of_valence_states_at_300_K_per_cm3": 2.3e+19, "valence_top_at": "near k = (0.5, 0.17, 0)", "distance_to_the_next_valence_band_eV": 0.32}, "structure": {"cell": {"a": 6.469, "b": 6.467, "c": 8.482, "beta": 107.96}, "sites": [["Sn", "2e", 0.2197, 0.25, 0.4392], ["Sn", "2e", 0.2707, 0.25, 0.9376], ["Si", "2e", 0.6928, 0.25, 0.2803], ["S", "2e", 0.86, 0.25, 0.539], ["S", "2e", 0.9292, 0.25, 0.1537], ["S", "4f", 0.4761, 0.502, 0.2056]], "relaxed_in": "r²SCAN+rVV10", "starting_structure": "a calculated one from the Alexandria database"}, "ground_state": {"method": "r²SCAN+rVV10", "program": "dft", "energy_above_hull_meV_per_atom": 30, "magnetic_order": "none"}, "notes_on_the_results": {"notes": ["The remaining notes are on the crystal's structure and ground state.", "Another structure of this formula, one built by analogy with a form of Pb₂SiSe₄, in space group P2_1/c, lies 26 meV per atom below the crystal."]}, "run_times": {"this_property": ["r²SCAN+rVV10 single point with band energies, 6 runs (14 atoms, 30 k-points): from 7 s (bands at 53 k-points) to 17 s (bands at 320 k-points) on 16 vCPUs (AMD EPYC), summing to 82 s.", "r²SCAN+rVV10 single point with band energies (14 atoms, 30 k-points, bands at 2 k-points): 8 s on 4 vCPUs (AMD EPYC).", "BoltzTraP2, band interpolation and Boltzmann transport (14 atoms, 3 bands, 818 irreducible k-points): 24 s on 4 vCPUs (AMD EPYC).", "Together these used 24 vCPU-minutes."]}}